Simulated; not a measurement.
{"formula": "Ca7MnN6", "space_group": "Pbcn", "property": "effective masses", "method": {"name": "r²SCAN without spin–orbit coupling or phonons, as the bare bands' conductivity masses, averaged over each edge's carriers at 300 K", "program": "The DFT code and BoltzTraP2 26.3.1"}, "notes": ["A carrier's mass is the harmonic mean over directions.", "The distance to the next band is the least at one k-point, among the states within 0.1 eV of the edge.", "The moments are held in their order, which a real crystal may have lost at 300 K. Another order, even of nearly the same energy, can halve or double a heavy mass.", "Values are capped at 50 mₑ. A heavier mass is only rough, and the interpolation's noise can make it far too light.", "The remaining notes are on the crystal's structure and ground state.", "r²SCAN can choose the wrong magnetic order, or give one to a crystal that really has none."], "caution": "Some of these results are doubtful; see the notes after them.", "structure": {"cell": {"a": 10.754, "b": 6.229, "c": 12.915}, "sites": [["Ca", "4c", 0, 0.0548, 0.25], ["Ca", "8d", 0.0391, 0.2285, 0.522], ["Ca", "8d", 0.204, 0.389, 0.1213], ["Ca", "8d", 0.2312, 0.3527, 0.8735], ["Mn", "4c", 0, 0.5611, 0.25], ["N", "8d", 0.0548, 0.3774, 0.3522], ["N", "8d", 0.1264, 0.2566, 0.7078], ["N", "8d", 0.1675, 0.0946, 0.9972]], "relaxed_in": "r²SCAN", "starting_structure": "a calculated one from the Materials Project"}, "values": {"electron_mass_mₑ": 5.5, "electron_masses_by_direction_mₑ": {"along c": 2.9, "along a": 5.4, "along b": "over 50"}, "electron_density_of_states_mass_mₑ": 4.6, "effective_density_of_conduction_states_at_300_K_per_cm3": 2.4e+20, "distance_to_the_next_conduction_band_of_its_spin_eV": 0.0, "hole_mass_mₑ": 7.7, "hole_masses_by_direction_mₑ": {"along a": 4.5, "along b": 11, "along c": 12}, "hole_density_of_states_mass_mₑ": 6.2, "effective_density_of_valence_states_at_300_K_per_cm3": 3.9e+20, "distance_to_the_next_valence_band_of_its_spin_eV": 0.0}, "ground_state": {"method": "r²SCAN", "program": "dft", "energy_above_hull_meV_per_atom": 48, "magnetic_order": "antiferromagnetic"}, "notes_on_the_results": {"notes": ["Electrons: 2.87 mₑ along c, 5.37 along a and 65 along b, with a harmonic mean of 5.46. Their density-of-states mass, with all bands and valleys, is 4.56 mₑ. At the edge's own wavevector, the next band of its spin lies 0.18 eV higher. Among the states within 0.1 eV of the edge, that vertical distance falls to zero.", "The gap of these bands, 0.38 eV, is well under HSE06's, 1.37, but HSE06 can overstate the gaps of such compounds, so either may be the nearer.", "The real crystal may be a metal, without these band edges.", "The magnetic cell is twice as large as the crystal's primitive cell. That folds the bands, so the next band can be the same one, brought from another wavevector.", "The remaining notes are on the crystal's structure and ground state.", "Without a U, the gap in r²SCAN of a compound with moments on an open d shell can be several times too narrow."], "on_the_method": {"known_error": "We have no test on magnets or on bands as narrow as its electrons' and holes', whose masses depend strongly on the functional, and whose real carriers often hop as small polarons."}}, "run_times": {"this_property": ["r²SCAN single point with band energies, 8 runs (112 atoms, 48 k-points, spin-polarised): from 4.0 min (bands at 12 k-points) to 74 min (bands at 160 k-points) on 16 vCPUs, summing to 4.1 h.", "BoltzTraP2, band interpolation and Boltzmann transport (112 atoms, 24 bands, 170 irreducible k-points): 3 s on 4 vCPUs (AMD EPYC).", "Together these used 65 vCPU-hours."]}}